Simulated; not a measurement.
{"step": "SiClN(CH3)2* → N(CH3)2* + SiCl*", "face": "NbSi₂(10-12)", "about": "Part of a network of reactions for the thermal atomic layer deposition of NbSi2 on itself. The slab was cut from the crystal at rev-vdW-DF2's lattice (a = 4.810, c = 6.607 Å), and is 7.6 Å thick, with its lowest 52% of atoms held and Si outermost. In rev-vdW-DF2 it had the lowest surface energy, by only 1 to 3%, of 24 endings of 6 low-index faces that aren't polar, each in its smallest cell, at chemical potentials midway between those of the film's equilibria with its two neighbouring solids. In rev-vdW-DF2's tests of this slab with Cl, CO and an adatom, a finer k-mesh than the energies' moved an energy of adsorption by up to 0.006 eV (0.5%), a wider cell (where the site was the same) by 0.01 eV (1.0%), and more held layers by 0.03 eV (2.5%), where the percentages are of those energies' mean size.", "method": "Plane-wave PAW DFT in our DFT code. rev-vdW-DF2 made the structures and vibrations, from starts that learned potentials proposed, and r²SCAN+rVV10, optB88-vdW and RPBE are single points on those structures. optB88-vdW is close kin to rev-vdW-DF2, so their agreement shows little, and RPBE has no dispersion, so it binds large fragments too weakly. A star marks what is adsorbed. Each fragment is alone in its cell on a clean face, where a film that grows is crowded and rough. Energies are electronic, with no zero-point energy unless they say so. The slab is Nb27Si60, with its lowest 45 atoms held, in a cell of 1.53 nm² by 25 Å, with a dipole correction. Its k-mesh is 2×2 shifted for structures and 3×3 shifted for energies, which are extrapolated from a Gaussian smearing of 0.2 eV. Each energy had a search for lower electronic states. rev-vdW-DF2's also tested for a magnet, and the other methods have spin only where it found one. Wavenumbers are with the slab held still, so by the reduced mass the stretch of a bond to one of its atoms is too low, by up to about half where that atom is much the lighter. Reactants and products are each at their lowest found, and apart, from runs that aren't among those timed here. Atoms count as bonded within 1.22 times the sum of their covalent radii plus 0.1 Å, and hollows of different stacking aren't told apart.", "search": "The learned potential PET-MAD began 18 scans and 40 guesses with the bonds half made, and refined the lowest, which it also tried at 24 other places. Another learned potential climbed from 32 copies of the lowest tops. DFT tried 2 of the lowest paths, and a lower one may exist. Moves between sites and conformers are taken to be faster than the step. One calculator jumped between all these structures, which is the likely cause of any warning on its trajectory's energy.", "known_errors": ["Against 15 barriers of small molecules on Ru, Rh, Ir and NiAl, derived from measurements (three are those of functionals that match molecular beams, one of them RPBE), the mean absolute error was 0.41 eV (46% of the mean size) in rev-vdW-DF2, 0.50 (55%) in r²SCAN+rVV10, 0.35 (39%) in optB88-vdW and 0.16 (18%) in RPBE. On average rev-vdW-DF2 put the 7 from the gas 0.56 eV (77%) too low, the 5 splittings on the surface 0.29 eV (31%) too low and the 3 recombinations 0.28 eV (22%) too high. In rev-vdW-DF2, 29 differences between them of over 0.2 eV (0.87 on average) were 58% off, and 86% had the right sign. So rev-vdW-DF2 missed our pass mark (0.2 eV and 25%, with differences under 50% off and 85% right in sign). RPBE met it. Trends between faces are barely tested. No measured case had a halogen, a precursor or a large ligand, or was on Mo or a silicide.", "A random 162 steps were searched again on PET-MAD alone, about three times as hard and from another seed. In rev-vdW-DF2 its top was over 0.1 eV lower (about 14% of a typical barrier) in 24, and that much higher in 11. Only 10 of the lower ones were converged saddles that lead to the products, and those were at most 0.5 eV lower.", "As a test of the program alone, VASP made r²SCAN+rVV10 single points on the same structures for 1099 steps of smaller fragments without spin. Its barriers differed from our DFT code's by a mean 0.004 eV (0.6% of their mean size), and by at most 0.03."], "outcome": "The top is a saddle that was converged on DFT's forces, with a negative curvature along its mode. DFT relaxations from its two sides gave the structures before and after it. Those could stop at 0.05 eV/Å, so either may be a shelf and no true minimum.", "top_above_the_reactants_eV": {"rev-vdW-DF2": 0.42, "r²SCAN+rVV10": 0.41, "optB88-vdW": 0.41, "RPBE": 0.34, "range": "0.08 eV, 20% of their mean size (0.01 eV without RPBE)"}, "reaction_energy_eV": {"rev-vdW-DF2": -0.35, "r²SCAN+rVV10": -0.41, "optB88-vdW": -0.34, "RPBE": -0.4, "range": "0.07 eV, 19% of their mean size (0.07 eV without RPBE)", "signs": "agree"}, "rates": {"about": "By transition-state theory, at kT/h over the highest in free energy of the top and the two sides, with no tunnelling, diffusion or count of equivalent paths. Where two fragments meet, a constant is per site, and is to be multiplied by both coverages. The adsorbate's atoms vibrate harmonically on a rigid slab, with imaginary modes and those under 50 cm⁻¹ raised to that, which understates the entropy of what is loosely bound.", "°C": [200, 300, 400], "forward": {"rev-vdW-DF2_zero_point_change_to_the_top_eV": -0.05, "rev-vdW-DF2_prefactor_over_the_top_at_300_°C_per_s": "1.8e+13", "log10_rate_constant_per_s": {"rev-vdW-DF2": [9.3, 10.0, 10.5], "r²SCAN+rVV10": [9.3, 10.1, 10.6], "optB88-vdW": [9.3, 10.0, 10.6], "RPBE": [10.1, 10.7, 11.1], "range": [0.8, 0.7, 0.6], "range_without_RPBE": [0.0, 0.1, 0.1]}}, "backward": {"rev-vdW-DF2_zero_point_change_to_the_top_eV": -0.04, "rev-vdW-DF2_prefactor_over_the_top_at_300_°C_per_s": "1.6e+13", "log10_rate_constant_per_s": {"rev-vdW-DF2": [5.4, 6.8, 7.8], "r²SCAN+rVV10": [4.8, 6.3, 7.4], "optB88-vdW": [5.5, 6.9, 7.9], "RPBE": [5.7, 7.1, 8.0], "range": [0.9, 0.8, 0.6], "range_without_RPBE": [0.7, 0.6, 0.5]}}}, "in_rev-vdW-DF2": {"apart": {"SiClN(CH3)2*": "N to 1 Si; Si to 2 Nb and 1 Si", "N(CH3)2*": "N to 1 Nb and 1 Si", "SiCl*": "Si to 2 Nb and 2 Si"}, "along_the_path": {"before": {"eV_against_the_top_on_the_structures_mesh": -0.41, "parting_N5–Si10_Å": 1.92, "bonded": "N to 1 Si; Si to 2 Nb and 1 Si"}, "top": {"eV_against_the_top_on_the_structures_mesh": 0.0, "parting_N5–Si10_Å": 2.69, "bonded": "N to 1 Si; Si to 2 Nb and 3 Si"}, "after": {"eV_against_the_top_on_the_structures_mesh": -0.39, "parting_N5–Si10_Å": 3.98, "bonded": "N to 1 Nb and 1 Si; Si to 2 Nb and 3 Si"}}, "at_the_top": {"bonds_to_the_slab_Å": {"N5–Si(s)": [1.78], "Si10–Nb(s)": [2.57, 2.62], "Si10–Si(s)": [2.63, 2.65, 2.71]}, "own_bonds_Å": {"C1–N5": 1.46, "N5–C6": 1.46, "Si10–Cl11": 2.1}, "bader_charge_e": -0.9, "bader_charges_e": {"C1": 0.32, "N5": -1.4, "C6": 0.33, "Si10": 0.52, "Cl11": -0.73}, "work_function_eV": {"clean": 4.98, "with_it": 4.71}, "d_band_centre_of_the_bonded_atoms_when_clean_eV": 0.6, "largest_move_of_a_slab_atom_Å": 0.18, "wavenumbers_cm-1": "137i 68 82 85 114 134 158 178 215 239 263 284 306 505 533 929 1031 1062 1108 1133 1222 1383 1406 1413 1426 1427 1446 2885 2889 2949 2955 2995 3011", "structure_Å": "C1 0.00 0.00 2.34; H2 0.97 0.01 1.83; H3 -0.24 -1.04 2.63; H4 0.08 0.60 3.27; N5 -1.04 0.59 1.50; C6 -2.30 0.69 2.21; H7 -2.75 -0.30 2.41; H8 -3.03 1.28 1.63; H9 -2.14 1.20 3.17; Si10 -0.14 2.91 0.46; Cl11 -0.24 3.56 2.45; Si(s) -0.96 0.53 -0.29; Nb(s) -1.73 2.77 -1.55; Nb(s) 1.37 1.57 -1.20; Si(s) -0.81 5.21 -0.67; Si(s) 2.15 4.02 -0.45"}}, "run_times": ["a search for a fragment's poses with the learned potential PET-MAD (98 atoms): 1,173 s on 16 vCPUs (Intel Xeon).", "a search for a step's saddles with the learned potential PET-MAD (98 atoms): 675 s on 16 vCPUs (Intel Xeon).", "rev-vdW-DF2 search for a saddle and its ends in our DFT code, with the learned potential PET-MAD choosing the steps (98 atoms): 488 s on 16 vCPUs (AMD EPYC).", "rev-vdW-DF2 relaxation of a slab in our DFT code (87 atoms): 33 s on 16 vCPUs (AMD EPYC).", "rev-vdW-DF2 single point on a slab in our DFT code, with a search for lower electronic states, 3 runs (87 to 98 atoms): 16 to 232 s each on 16 vCPUs (AMD EPYC).", "r²SCAN+rVV10 single point on a slab in our DFT code, with a search for lower electronic states, 2 runs (87 to 98 atoms): 89 to 204 s each on 16 vCPUs (AMD EPYC).", "optB88-vdW single point on a slab in our DFT code, with a search for lower electronic states, 2 runs (87 to 98 atoms): 48 to 55 s each on 16 vCPUs (AMD EPYC).", "RPBE single point on a slab in our DFT code, with a search for lower electronic states, 2 runs (87 to 98 atoms): 24 to 60 s each on 16 vCPUs (AMD EPYC, Intel Xeon).", "searches for saddles and their ends with a learned potential, and not DFT (98 atoms): 37 s on one shared H100.", "rev-vdW-DF2 force constants of an adsorbate by finite differences in our DFT code, 2 runs (98 atoms): 428 to 1,411 s each on 16 vCPUs (AMD EPYC, Intel Xeon)."]}